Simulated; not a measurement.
{"formula": "C15H13BrO4", "space_group": "P-1", "property": "orbital make-up of the electronic states", "method": {"name": "r²SCAN+rVV10, with Löwdin's projections of the states", "program": "our DFT code", "known_error": "In our tests on 61 crystals, our DFT code and VASP agreed within 0.05 eV on a centre and 1 point on a share nine times in ten, but another choice of orbitals often changes a share by 10 to 60% of itself, and typically moves a centre by 0.1 eV, or by 0.3 for an early metal's d and 0.7 for a metal's p."}, "notes": ["Our DFT code projects the states on free atoms' orbitals, made orthogonal by Löwdin's method, and our own script averages over energy, so counts and shares are approximate.", "A shell's centre is the mean energy of the middle 80% of its filled states, over all its element's atoms, and its marks are the means around their 10% and 90% points. Its count includes its share of the bonds, so a formally empty shell has one too.", "What a shell has below the lowest energy that is counted, as in the 2s bands of N, O and F, is left out, so its count can be short.", "Energies are from the valence-band top, and states are counted down to −12 eV. A shell may have gaps between its marks, so its centre is a mean and needn't be a level. Weight in a distant band can pull a mark far out, and the centre too.", "The shares of the highest filled and the lowest empty state are means over any states that are degenerate with them. Those within 0.3 eV can differ, since a flatter band nearby can outweigh that state.", "The rest of the states lies in shells that aren't named, such as most elements' outer s, or in no orbital, as between the atoms.", "These states are calculated without spin–orbit coupling, which would split Br 4p.", "The remaining notes are on the crystal's structure and ground state.", "In a crystal of molecules, the gap in r²SCAN+rVV10 was typically 35 to 45% narrower than by G₀W₀ in our tests."], "values": {"filled_shells": {"C 2p": {"electrons_per_atom": 2.7, "centre_eV": -4.88, "lower_mark_eV": -9.4, "upper_mark_eV": -1.1}, "H 1s": {"electrons_per_atom": 0.7, "centre_eV": -5.28, "lower_mark_eV": -9.7, "upper_mark_eV": -2.4}, "O 2p": {"electrons_per_atom": 4.4, "centre_eV": -4.04, "lower_mark_eV": -8.0, "upper_mark_eV": -1.0}, "Br 4p": {"electrons_per_atom": 5.0, "centre_eV": -1.95, "lower_mark_eV": -5.2, "upper_mark_eV": -0.3}}, "shares_within_0.3_eV_of_the_valence_band_top_percent": {"C 2p": 65, "Br 4p": 22, "O 2p": 7, "H 1s": 5, "the rest": 1}, "shares_within_0.3_eV_of_the_conduction_band_bottom_percent": {"C 2p": 73, "O 2p": 15, "H 1s": 4, "the rest": 7}, "shares_of_the_highest_filled_state_percent": {"C 2p": 66, "Br 4p": 20, "O 2p": 9, "H 1s": 4, "the rest": 1}, "shares_of_the_lowest_empty_state_percent": {"C 2p": 72, "O 2p": 16, "H 1s": 5, "the rest": 7}}, "structure": {"cell": {"a": 6.592, "b": 7.932, "c": 13.235, "alpha": 101.82, "beta": 93.09, "gamma": 109.53}, "sites": [["C", "2i", 0.0133, 0.0645, 0.2322], ["C", "2i", 0.0664, 0.2654, 0.0115], ["C", "2i", 0.0427, 0.8473, 0.0841], ["C", "2i", 0.0485, 0.6611, 0.9185], ["C", "2i", 0.1221, 0.4519, 0.6604], ["C", "2i", 0.2543, 0.1105, 0.4355], ["C", "2i", 0.2593, 0.1466, 0.252], ["C", "2i", 0.2619, 0.8855, 0.1128], ["C", "2i", 0.2698, 0.7009, 0.9441], ["C", "2i", 0.3042, 0.9394, 0.3966], ["C", "2i", 0.3287, 0.2464, 0.367], ["C", "2i", 0.3583, 0.8965, 0.3017], ["C", "2i", 0.3681, 1.0037, 0.2191], ["C", "2i", 0.3748, 0.812, 0.0408], ["C", "2i", 0.4294, 0.6467, 0.6069], ["H", "2i", -0.0365, 0.572, 0.8441], ["H", "2i", 0.0145, 0.5262, 0.6481], ["H", "2i", 0.0885, 0.3904, 0.7267], ["H", "2i", 0.0799, 0.0765, 0.4388], ["H", "2i", 0.1059, 0.3465, 0.5902], ["H", "2i", 0.2392, 0.296, 0.0291], ["H", "2i", 0.2545, 0.3517, 0.3854], ["H", "2i", 0.302, 0.8512, 0.4496], ["H", "2i", 0.3049, 0.2459, 0.203], ["H", "2i", 0.3356, 0.1746, 0.5153], ["H", "2i", 0.359, 0.6442, 0.8885], ["H", "2i", 0.4531, 0.1556, 0.9376], ["H", "2i", 0.4601, 0.9244, 0.7856], ["O", "2i", 0.081, 0.083, 0.8494], ["O", "2i", 0.1043, 0.8759, 0.7168], ["O", "2i", 0.3258, 0.6169, 0.5228], ["O", "2i", 0.3439, 0.5777, 0.6855], ["Br", "2i", 0.4497, 0.6892, 0.2677]], "relaxed_in": "r²SCAN+rVV10", "starting_structure": "a measured one from the Crystallography Open Database"}, "ground_state": {"method": "r²SCAN+rVV10", "program": "our DFT code", "energy_above_hull_meV_per_atom": 230, "magnetic_order": "none"}, "notes_on_the_results": {"notes": ["The remaining notes are on the crystal's structure and ground state.", "Its volume ends 6% smaller than in the measured structure from which it began. The calculation leaves out thermal and zero-point expansion."]}, "run_times": {"this_property": ["Our DFT code, r²SCAN+rVV10 single point with density of states (66 atoms, 48 k-points, 360-point k-mesh for the density of states): 2.4 min on 16 vCPUs (AMD EPYC)."]}}